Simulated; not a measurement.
{"formula": "BaSrMg", "space_group": "Pnma", "property": "Bader charges", "method": {"name": "r²SCAN, with Bader's analysis of the density", "program": "our DFT code", "known_error": "In our tests on over 100 crystals, our DFT code's and VASP's mean charges of an element differed by 0.01 e in the median, and by about 0.3 e at most, in perchlorates, where our DFT code's match a calculation with all the electrons."}, "notes": ["A Bader charge is not an oxidation state: in a salt it's usually smaller, and in an alloy it also counts how the atoms share the space.", "Our own script averages the atoms' charges, and gives any maximum of the density on a bond between two like atoms of a non-metal or metalloid to those atoms."], "caution": "Some of these results are doubtful; see the notes after them.", "structure": {"cell": {"a": 8.661, "b": 4.266, "c": 15.188}, "sites": [["Ba", "4c", 0.1287, 0.25, 0.1068], ["Sr", "4c", 0.1191, 0.25, 0.3854], ["Mg", "4c", 0.1271, 0.25, 0.7541]], "relaxed_in": "r²SCAN", "starting_structure": "a calculated one from the Alexandria database"}, "values": {"mean_charges_e": null}, "ground_state": {"method": "r²SCAN", "program": "our DFT code", "energy_above_hull_meV_per_atom": 33, "magnetic_order": "ferromagnetic", "kind_of_order_is_decided_in_this_method": false}, "notes_on_the_results": {"notes": ["A run for this analysis departs from the ground state's: a moment differs by 0.21 μB. So one of the two isn't converged, or they are in different states. For that reason its figures, which follow, don't count as the crystal's values.", "Bader charges, in e, as each element's mean: Ba +0.71, Sr +0.76 and Mg −1.46.", "The atoms' regions have mean volumes, in Å³, of: Ba 43.4, Sr 39.0 and Mg 58.0.", "The remaining notes are on the crystal's structure and ground state.", "The magnetic order is undecided, since a rougher run with opposed spins, which are slight within the atomic spheres, ended near or below parallel spins and wasn't followed up. DFT often gives a metal weak moments that the real one lacks, so this one's may not be real."]}, "run_times": {"this_property": ["Our DFT code, r²SCAN single point with Bader charges (12 atoms, 180 k-points, spin-polarised): 84 s on 16 vCPUs (AMD EPYC)."]}}